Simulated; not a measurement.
{"formula": "FrTl2IF2", "space_group": "P2_1/m", "property": "electric field gradients and quadrupole couplings", "method": {"name": "r²SCAN+rVV10", "program": "dft", "known_error": "In our tests on 74 crystals, 83 quadrupole couplings of various elements lay typically 10% from the measured ones, and within 25% four times in five, though small ones can be far off."}, "notes": ["The gradients are for atoms at rest. Vzz is the tensor's principal value of largest size. A coupling is the size of eQVzz/h, for the isotope's tabulated quadrupole moment Q (Stone, IAEA, INDC(NDS)-0833, 2021). A site's number counts its element's sites in the structure's order.", "Spin–orbit coupling is left out, which can move the gradients at and beside Tl and I. In our tests it moved some heavy elements' by next to nothing, and Bi's in Bi₂Se₃ by over half.", "The remaining notes are on the crystal's structure and ground state.", "Nearly all the compounds of Fr from which the hull is built are copies of like elements' compounds, so a missing competing phase is likelier than usual.", "Without spin–orbit coupling, the gap in r²SCAN+rVV10 of a halide of Tl or Pb is typically about 10% too narrow.", "With spin–orbit coupling a gap in r²SCAN+rVV10 is usually too narrow, so it needn't be nearer the real one than the gap without."], "caution": "Some of these results are doubtful; see the notes after them.", "values": {"sites": {"Fr": {"Vzz_1e21_V_per_m2": 18.4, "asymmetry": 0.95}, "Tl1": {"Vzz_1e21_V_per_m2": 10.8, "asymmetry": 0.54}, "Tl2": {"Vzz_1e21_V_per_m2": -16.9, "asymmetry": 0.85}, "I": {"Vzz_1e21_V_per_m2": 8.64, "asymmetry": 0.65, "Vzz_axis": "at 52° to its shortest bond (to Tl)", "isotope": "127I", "quadrupole_coupling_size_MHz": 144, "highest_NQR_line_MHz": 40.3}, "F": {"Vzz_1e21_V_per_m2": 3.57, "asymmetry": 0.53}}}, "structure": {"cell": {"a": 7.233, "b": 6.699, "c": 7.755, "beta": 97.93}, "sites": [["Fr", "2e", 0.1674, 0.25, 0.4636], ["Tl", "2e", 0.1013, 0.25, 0.972], ["Tl", "2e", 0.609, 0.25, 0.187], ["I", "2e", 0.6622, 0.25, 0.7558], ["F", "4f", 0.1345, 0.5187, 0.7634]], "relaxed_in": "r²SCAN+rVV10", "starting_structure": "a guess, made by putting other elements into another crystal's structure, with its cell estimated from like compounds, by learned potentials and a fit to DFT's volumes"}, "ground_state": {"method": "r²SCAN+rVV10", "program": "dft", "energy_above_hull_meV_per_atom": 26, "magnetic_order": "none"}, "notes_on_the_results": {"notes": ["By Löwdin's projections, I's p orbital along the axis of Vzz holds 1.76 electrons, and the two across it 1.82 each on average. These counts move charge from anions to cations, so they compare only between sites with like neighbours, and to about 0.03 electron. In our tests an imbalance of under 0.2 electron followed the gradient poorly.", "We haven't compared a gradient at Fr, Tl1 and Tl2 with measurement, so the known error doesn't cover it.", "Where the asymmetry is near 1, Vzz's sign and axis say little."]}, "run_times": {"this_property": ["r²SCAN+rVV10 single point with electric field gradients (12 atoms, 120 k-points): 11 s on 16 vCPUs (AMD EPYC).", "r²SCAN+rVV10 single point (12 atoms, 120 k-points): 32 s on 16 vCPUs (Intel Xeon).", "Together these used 11 vCPU-minutes."]}}